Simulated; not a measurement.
{"formula": "BiCu3Ni4O12", "space_group": "Im-3", "property": "orbital make-up of the electronic states", "method": {"name": "r²SCAN+U (U = 3 eV on Cu and 2.4 eV on Ni), with Löwdin's projections of the states", "program": "our DFT code", "known_error": "In our tests on eleven compounds of Cr to Ni, VASP's U, which acts on other orbitals than our DFT code's, gave the d states 1 to 9 points more of the valence edge, in one made the lowest empty state another band's, and moved the d states' centre up by up to 0.4 eV and the anion's p down by up to 0.6 in the five where those were compared, while another choice of orbitals often changes a share by 10 to 60% of itself."}, "notes": ["Our DFT code projects the states on free atoms' orbitals, made orthogonal by Löwdin's method, and our own script averages over energy, so counts and shares are approximate.", "A shell's centre is the mean energy of the middle 80% of its filled states, over all its element's atoms, and its marks are the means around their 10% and 90% points. Its count includes its share of the bonds, so a formally empty shell has one too.", "What a shell has below the lowest energy that is counted, as in the 2s bands of N, O and F, is left out, so its count can be short.", "Energies are from the Fermi level, and states are counted down to −12 eV, or −17 for Bi 6s. A shell may have gaps between its marks, so its centre is a mean and needn't be a level. Weight in a distant band can pull a mark far out, and the centre too.", "The U lowers the filled states of the shell that it acts on and raises the empty ones, so these figures depend on its size.", "Densities of states are of both spins, and are converged to about 5%, except beside narrow peaks and in dips. Those at the Fermi level are averaged over about 0.1 eV, so beside a steep edge they take in its tail.", "The rest of the states lies in shells that aren't named, such as most elements' outer s, or in no orbital, as between the atoms. Most metals' empty p shells aren't projected on, so their neighbours' counts and shares take in part of that weight.", "These states are calculated without spin–orbit coupling, which would split Bi 6p.", "The remaining notes are on the crystal's structure and ground state.", "r²SCAN+U can choose the wrong magnetic order, or give one to a crystal that really has none."], "caution": "The crystal's structure or ground state is in some doubt; see the notes after the results.", "structure": {"cell": {"a": 7.234}, "sites": [["Bi", "2a", 0, 0, 0], ["Cu", "6b", 0, 0.5, 0.5], ["Ni", "8c", 0.25, 0.25, 0.25], ["O", "24g", 0, 0.1735, 0.3107]], "relaxed_in": "r²SCAN+U (U = 3 eV on Cu and 2.4 eV on Ni)", "starting_structure": "a calculated one from the Alexandria database"}, "values": {"filled_shells": {"Bi 6s": {"electrons_per_atom": 1.9, "centre_eV": -8.22, "lower_mark_eV": -10.0, "upper_mark_eV": -1.0}, "Bi 6p": {"electrons_per_atom": 1.2, "centre_eV": -4.03, "lower_mark_eV": -6.6, "upper_mark_eV": -1.6}, "Cu 3d": {"electrons_per_atom": 9.1, "centre_eV": -4.19, "lower_mark_eV": -6.2, "upper_mark_eV": -2.3}, "Ni 3d": {"electrons_per_atom": 8.0, "centre_eV": -3.71, "lower_mark_eV": -6.2, "upper_mark_eV": -1.5}, "O 2p": {"electrons_per_atom": 5.0, "centre_eV": -3.42, "lower_mark_eV": -6.4, "upper_mark_eV": -0.7}}, "states_at_the_fermi_level_per_eV_per_atom": 0.18, "mean_states_per_eV_per_atom_in_ranges_from_the_fermi_level": {"−1.5 to 0 eV": 0.65, "−0.3 to 0 eV": 0.27, "0 to 0.3 eV": 0.17, "0 to 1.5 eV": 0.32}, "shares_at_the_fermi_level_percent": {"O 2p": 64, "Ni 3d": 25, "Cu 3d": 6, "Bi 6s": 1, "the rest": 4}, "states_at_the_fermi_level_per_eV_per_atom_of_its_element": {"Bi 6s": 0.027, "Bi 6p": 0.006, "Cu 3d": 0.068, "Ni 3d": 0.22, "O 2p": 0.19}}, "ground_state": {"method": "r²SCAN+U", "program": "our DFT code", "energy_above_hull_meV_per_atom": 56, "magnetic_order": "ferromagnetic"}, "notes_on_the_results": {"notes": ["Within 1.5 eV of the Fermi level the density of states, per eV and atom and averaged over about 0.1 eV, is highest (1.04) at −0.80 eV. It stays above half of that from −1.23 to −0.28 eV. Within 1.5 eV of the Fermi level it is lowest (0.12) at +0.50 eV.", "The remaining notes are on the crystal's structure and ground state.", "The Ni ions lie on a symmetry axis and, by a rough count from the net moment, may have their d level partly filled, and no run started from a Jahn–Teller distortion that alternates from ion to ion. So r²SCAN+U could have missed a gap that needs such a distortion, or an order of the orbitals or charges.", "The electrons with a U may settle in several states, and this is the lowest that a search found in this cell.", "The crystal comes out as a metal with its U, which suits insulators: a U favours moments, and an order of charges or orbitals that would open a gap can be missed."]}, "run_times": {"this_property": ["Our DFT code, r²SCAN+U single point with density of states (20 atoms, 7×7×7 k-mesh, 13×13×13 k-mesh for the density of states, spin-polarised): 51 s on 16 vCPUs (AMD EPYC)."]}}